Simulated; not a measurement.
{"formula": "Ca2MgRuO6", "space_group": "C2/m", "property": "Bader charges", "method": {"name": "r²SCAN, with Bader's analysis of the density", "program": "our DFT code", "known_error": "In our tests on over 100 crystals, our DFT code's and VASP's mean charges of an element differed by 0.01 e in the median, and by about 0.3 e at most, in perchlorates, where our DFT code's match a calculation with all the electrons."}, "notes": ["A Bader charge is not an oxidation state: in a salt it's usually smaller, and in an alloy it also counts how the atoms share the space.", "Our own script averages the atoms' charges, and gives any maximum of the density on a bond between two like atoms of a non-metal or metalloid to those atoms.", "Electrons between the atoms, as in an electride, count as an atom's unless the density has a maximum there.", "The remaining notes are on the crystal's structure and ground state.", "Without a U, r²SCAN can turn an insulating oxide or halide with moments into a metal.", "r²SCAN can give a metal moments that are too large, or that the real one lacks, and can choose the wrong order."], "caution": "The crystal's structure or ground state is in some doubt; see the notes after the results.", "structure": {"cell": {"a": 9.355, "b": 5.443, "c": 5.477, "beta": 125.27}, "sites": [["Ca", "4i", 0.2494, 0, 0.7339], ["Mg", "2a", 0, 0, 0], ["Ru", "2d", 0, 0.5, 0.5], ["O", "4i", 0.2604, 0, 0.1675], ["O", "8j", 0.0511, 0.2552, 0.3108]], "relaxed_in": "r²SCAN", "starting_structure": "a calculated one from the Alexandria database"}, "values": {"mean_charges_e": {"Ca": 1.62, "Mg": 1.76, "Ru": 2.26, "O": -1.21}, "mean_basin_volumes_Å3": {"Ca": 11.7, "Mg": 4.3, "Ru": 9.0, "O": 12.8}}, "ground_state": {"method": "r²SCAN", "program": "our DFT code", "energy_above_hull_meV_per_atom": 19, "magnetic_order": "ferromagnetic"}, "notes_on_the_results": {"notes": ["The remaining notes are on the crystal's structure and ground state.", "The crystal lies 19 meV per atom above another structure of this formula, one from Alexandria in space group P2_1/c.", "The ground state leaves out spin–orbit coupling, which is strong on Ru, and can change or remove the moments, and with them the order and any gap."]}, "run_times": {"this_property": ["Our DFT code, r²SCAN single point with Bader charges (10 atoms, 972 k-points, spin-polarised): 45 s on 16 vCPUs (AMD EPYC)."]}}